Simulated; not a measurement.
{"formula": "Mg3PdCu2", "space_group": "P-3m1", "property": "optical response and colour of a metal", "method": {"name": "r²SCAN", "program": "dft", "known_error": "In our tests on 21 metals, its reflectance near 633 nm missed the measured one by 4 percentage points in the median, but by 19 to 28 in copper, TiN and AuAl₂, and in an earlier test by 38 in VN."}, "notes": ["The spectrum is that of independent particles, without local fields or spin–orbit coupling. The free electrons' damping isn't calculated, but taken as 0.1 eV. The transitions between bands are smeared by 0.1 eV, and their lifetimes, which would smooth peaks and dips, are left out.", "A reflectance is a flat surface's at normal incidence, and the colour is that of its mirror reflection in daylight. They and ε are means over polarisations. The film is free-standing and has that mean ε, and the sunlight is AM1.5G. The sphere is far smaller than the wavelength, and a value for a range is a mean over photon energy.", "r²SCAN puts the filled d bands of Cu too high, so any transitions from them begin too low, in a true metal by some tenths of an eV.", "The lowest plasmon is taken as the first energy at which ε₁ rises through zero with an ε₂ under 2, or under 5 if that zero is sharp. The strongest peak of energy loss can lie far higher. Over 8 eV ε₁ often grazes zero, so the plasmon can be many eV wide, and another zero could have counted. Its energy hasn't been tested against measurement."], "structure": {"cell": {"a": 4.435, "c": 10.847}, "sites": [["Mg", "2c", 0, 0, 0.2491], ["Mg", "2d", "1/3", "2/3", 0.0823], ["Mg", "2d", "1/3", "2/3", 0.5835], ["Pd", "2d", "1/3", "2/3", 0.3328], ["Cu", "1a", 0, 0, 0], ["Cu", "1b", 0, 0, 0.5], ["Cu", "2d", "1/3", "2/3", 0.8338]], "relaxed_in": "r²SCAN", "starting_structure": "a calculated one from the Alexandria database"}, "values": {"unscreened_plasma_energy_of_free_electrons_eV": 7.92, "least_unscreened_plasma_energy_over_polarisations_eV": 7.71, "polarisation_of_plasmon_and_onset": "none, as they are those of the mean ε", "lowest_plasmon_eV": 8.87, "interband_onset_eV": null, "reflectance_percent": {"450 nm": 71, "550 nm": 72, "633 nm": 72, "650 nm": 73}, "permittivity_at_633_nm": {"ε1": -13, "ε2": 12}, "interband_ε2": {"0.5 eV": 32, "0.75 eV": 32, "1 eV": 11, "1.25 eV": 6.8, "1.5 eV": 7.1, "2 eV": 11, "3 eV": 5.5, "5 eV": 4.5}, "plasmonic_quality_−ε1/ε2_at_633_nm": 1.1, "colour_CIELAB": {"L*": 88, "a*": -1, "b*": 1, "C*": 1}, "sunlight_absorbed_by_an_opaque_piece_percent": 19, "daylight_through_a_10_nm_film_percent": 31, "width_of_hyperbolic_range_eV": 0.0, "absorption_of_a_small_sphere_in_water_um2_per_um3": {"400 to 700 nm": 20, "700 to 1350 nm": 2.2}, "mean_interband_ε2_from_800_to_2500_nm": 16}, "ground_state": {"method": "r²SCAN", "program": "dft", "energy_above_hull_meV_per_atom": 46, "magnetic_order": "none"}, "notes_on_the_results": {"notes": ["The free electrons' plasma energy is 7.92 eV (8.0 across c and 7.7 along c). With the transitions between bands, the lowest plasmon lies at 8.87 eV, where the mean ε₁ rises through zero and ε₂, with the free electrons' part, is 1.8.", "Up to 8 eV, the mean ε₂ of the transitions between bands has a local peak of 11 at 2.0 eV. It is already over 1 at 0.3 eV, the lowest energy that is looked at, so no onset is given. A clear window, in which it stays under 1 just above the plasmon, is looked for only where the plasmon lies under 5 eV.", "At 633 nm, depending on the polarisation, it reflects 71% across c and 75% along c, a contrast of 4 points.", "The absorption of a small sphere of it in water has no strong, clear peak between 0.5 and 5 eV, but rises to 115 μm² per μm³ by 5 eV. The sphere's plasmon needs ε₁ near −3.5 and a small ε₂."]}, "run_times": {"this_property": ["r²SCAN single point with independent-particle optics (12 atoms, 400 k-points, 156 bands, k·p interpolation between the k-points): 2.7 min on 4 vCPUs (AMD EPYC)."]}}